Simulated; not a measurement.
{"formula": "Cs2IrI2Br4", "space_group": "I4/mmm", "property": "Bader charges", "method": {"name": "r²SCAN+rVV10, with Bader's analysis of the density", "program": "our DFT code", "known_error": "In our tests on over 100 crystals, our DFT code's and VASP's mean charges of an element differed by 0.01 e in the median, and by about 0.3 e at most, in perchlorates, where our DFT code's match a calculation with all the electrons."}, "notes": ["A Bader charge is not an oxidation state: in a salt it's usually smaller, and in an alloy it also counts how the atoms share the space.", "Our own script averages the atoms' charges, and gives any maximum of the density on a bond between two like atoms of a non-metal or metalloid to those atoms.", "Electrons between the atoms, as in an electride, count as an atom's unless the density has a maximum there.", "The values leave out spin–orbit coupling.", "The remaining notes are on the crystal's structure and ground state.", "Without a U, r²SCAN+rVV10 can turn an insulating oxide or halide with moments into a metal.", "The magnetic orders were compared without spin–orbit coupling, which is strong on Ir, and can change which is lowest.", "r²SCAN+rVV10 can give a metal moments that are too large, or that the real one lacks, and can choose the wrong order."], "caution": "The crystal's structure or ground state is in some doubt; see the notes after the results.", "structure": {"cell": {"a": 7.958, "c": 9.858}, "sites": [["Cs", "4d", 0, 0.5, 0.25], ["Ir", "2a", 0, 0, 0], ["I", "4e", 0, 0, 0.2697], ["Br", "8h", 0.2224, 0.2224, 0]], "relaxed_in": "r²SCAN+rVV10", "starting_structure": "a calculated one from the Alexandria database"}, "values": {"mean_charges_e": {"Cs": 0.84, "Ir": 0.63, "I": -0.22, "Br": -0.47}, "mean_basin_volumes_Å3": {"Cs": 36.5, "Ir": 16.7, "I": 42.1, "Br": 34.5}}, "ground_state": {"method": "r²SCAN+rVV10", "program": "our DFT code", "energy_above_hull_meV_per_atom": 21, "magnetic_order": "ferromagnetic"}, "repeats": [{"of": "Bader's analysis", "report": ["The program critic2 divided VASP's r²SCAN+rVV10 density of our DFT code's structure among the atoms by Bader's method.", "Bader charges, in e, as each element's mean: Cs +0.84, Ir +0.62, I −0.22 and Br −0.46."]}], "notes_on_the_results": {"notes": ["The remaining notes are on the crystal's structure and ground state.", "The Ir ions lie on a symmetry axis and, by a rough count from the net moment, may have their d level partly filled. Uniform strains that split it led to no clearly lower state, but no run started from a Jahn–Teller distortion that alternates from ion to ion. So r²SCAN+rVV10 could have missed a gap that needs such a distortion, or an order of the orbitals or charges.", "Spin–orbit coupling takes the ground state's density of states at the Fermi level from 0.57 to 0.30 per eV per atom. So large a change may come from a sharp peak, and is then unreliable.", "Spin–orbit coupling takes the ground state's largest spin moment from 0.45 to 0.30 μB."]}, "run_times": {"this_property": ["Our DFT code, r²SCAN+rVV10 single point with Bader charges (9 atoms, 8×8×8 k-mesh, spin-polarised): 52 s on 16 vCPUs (Intel Xeon)."]}}